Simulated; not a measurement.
{"material": "amorphous SiO₂/largely crystalline HfO₂ with an oxide layer of 75% Yb and 25% In", "family": "dipole layers between amorphous silica and largely crystalline hafnia", "design": {"dopant": "Yb", "codopant": "In", "share": 25}, "added_cations_1e14_per_cm2": {"In": 1.81, "Yb": 5.44}, "method": "Learned potentials made this structure. NEP89 quenched the two films, and PET-MAD relaxed them, and then, with every mass set to 25 u, melted the middle of the stack at 5000 K, held it at 3200 K for 4.5 ps, cooled it to 1400 K in 9 ps and then to 100 K, and relaxed it. r²SCAN in VASP at 420 eV (PAW, Γ point, dipole correction) then relaxed it for up to 12 steps, towards 0.12 eV/Å. Atoms tagged 0 stayed where the potentials put them, and those tagged 2 moved as one body. A threshold shift is the vacuum step of a blank, which is the same stack with a layer of HfO₂, less this stack's. The learned potential is poor for open 4f shells, so it melted Lu in place of Yb, and only the DFT relaxation tells the two apart. There Yb is trivalent, with its 4f electrons held in the core, so their levels are left out of the gap. Our DFT code has no PAW file of Eu, Gd or Yb with 4f in the core, so VASP calculated these cells. The undoped ones are our DFT code's.", "check_against_measurements": "This method missed its check: for six elements, differences between mean shifts were 0.32 V off, where 0.25 was allowed and predicting no change gives 0.44. That supports a large change's direction, and not its size. The other quantities are unchecked. No measured shift was compared for In. No measured shift was compared for Yb.", "limits": "There is no silicon channel, gate metal or fixed charge, and the layer was put at the interface by hand. The potentials have no explicit long-range electrostatics. PET-MAD's energies favour large dipoles more than r²SCAN's do, so it probably exaggerates differences between layers. The slab's free faces can set its gap. The melt's height is fixed by an assumed volume for each oxide, which the added thickness mostly repeats.", "note": "This is one small glass. Its step scatters from glass to glass by 0.6 to 1.2 V, depending on the layer, so only the mean of many is a prediction. A state's shares are of its weight inside VASP's PAW spheres, and another division would give other shares.", "zero_of_the_shifts": "The blank only adds HfO₂ to HfO₂, which should shift nothing, yet its vacuum step lies 0.26 ± 0.05 V from that of the stack with no layer, for an unknown cause. So the zero of these shifts is unsure by about that much, and those from the blank were mostly more negative than the measured ones. This layer's mean shift is negative from the blank and positive from the stack with no layer, so the calculation doesn't show which way it moves a threshold.", "threshold_shift_of_all_cells_V": {"mean": -0.165, "standard_error": 0.072, "cells": 125, "mean_from_the_stack_with_no_layer": 0.103}, "r2SCAN": {"vacuum_step_hafnia_less_silica_eV": -3.102, "slab_gap_eV": 2.864, "highest_filled_state_shares": {"Si": 0.01, "O": 0.91, "Hf": 0.0, "Yb": 0.08, "In": 0.0}, "lowest_empty_state_shares": {"Si": 0.0, "O": 0.14, "Hf": 0.86, "Yb": 0.0, "In": 0.0}, "threshold_shift_V": 1.323, "largest_force_left_eV_per_angstrom": 0.098, "dopants": {"In": {"effective_coordination_number": 4.85, "oxygen_bond_angstrom": 2.089, "share_of_its_oxygens_on_Si": 0.5, "share_of_its_oxygens_on_Hf": 0.7}, "Yb": {"effective_coordination_number": 4.82, "oxygen_bond_angstrom": 2.19, "share_of_its_oxygens_on_Si": 0.68, "share_of_its_oxygens_on_Hf": 0.27}}, "Si_O_Si_bridges": 38, "oxygens_on_one_Si": 20, "O_O_bonds": 0}, "structure_from_the_learned_potentials": {"cell_angstrom": [10.5, 10.5, 29.0], "elements": "Si O O Si O O O O O O O O O O Si O O O O Si O Si O Si O O O Si O O Si O Si Si O O O O O Si O O Si Si Si Si Si O O O O O O Si Si O O O Si Si Si Si O O O O O O Si Si O O O O O Hf O O Hf Hf O O O Hf Hf O Hf O Hf O O Hf O O O O O O O O O O Hf Hf O Hf O Hf Hf Hf O O Hf O O O O O O O O Hf O O O O O O Hf O O Hf O Hf Hf O Hf O Hf Hf Hf O O O O Yb O O O O O Yb In Yb Yb Yb O O Yb O O In O O", "tags": "01100000110010110111111101010010011001101110101111100110110000110000011012222112121222122211122222122121112111112111221112112121122211112221212211111111111111111111", "positions_angstrom": [[5.218, 5.362, 8.029], [2.491, 8.815, 12.164], [10.203, 2.026, 8.938], [4.324, 3.213, 6.14], [1.137, 1.319, 5.956], [6.629, 0.207, 6.159], [0.399, 10.289, 8.11], [4.559, 6.758, 7.47], [3.813, 3.699, 10.987], [1.597, 9.888, 15.004], [2.836, 3.386, 5.498], [2.194, 7.564, 6.686], [0.992, 8.297, 9.955], [7.838, 1.337, 8.276], [0.989, 2.928, 9.23], [9.094, 6.072, 10.278], [4.456, 1.588, 6.269], [9.09, 9.381, 9.819], [7.146, 9.821, 11.784], [8.966, 1.086, 15.958], [8.359, 3.699, 9.465], [4.334, 9.938, 9.474], [3.828, 0.799, 10.362], [4.091, 5.339, 10.927], [0.028, 6.51, 5.538], [3.647, 0.911, 15.801], [10.154, 7.907, 7.691], [1.793, 7.645, 11.244], [5.563, 3.87, 5.264], [4.366, 4.037, 7.563], [2.661, 10.144, 16.11], [4.326, 9.26, 6.318], [7.028, 4.199, 5.966], [9.427, 4.95, 9.207], [2.799, 6.369, 10.826], [3.38, 8.829, 8.682], [7.637, 2.713, 6.174], [4.975, 9.048, 10.606], [3.447, 1.665, 12.668], [1.472, 2.885, 6.235], [4.814, 5.684, 12.342], [3.389, 6.322, 14.516], [8.572, 10.212, 11.143], [0.607, 7.782, 6.368], [4.776, 6.547, 13.743], [0.201, 0.11, 6.489], [9.677, 3.954, 15.158], [5.94, 3.149, 14.405], [9.474, 2.345, 15.042], [8.068, 4.5, 15.44], [9.557, 9.905, 12.422], [1.792, 2.91, 7.826], [9.182, 0.542, 6.177], [6.87, 4.408, 14.173], [8.67, 2.112, 9.405], [9.522, 5.233, 7.587], [6.053, 5.814, 14.651], [1.763, 2.298, 10.502], [10.381, 8.952, 8.923], [7.81, 1.194, 6.674], [5.103, 0.162, 6.71], [3.623, 8.076, 7.257], [0.448, 4.406, 9.606], [8.506, 1.31, 10.791], [5.194, 0.178, 8.318], [0.514, 9.245, 5.654], [6.644, 5.122, 7.261], [0.252, 3.848, 5.762], [9.777, 5.136, 6.0], [3.254, 2.158, 11.102], [5.105, 5.482, 9.648], [8.309, 4.967, 5.278], [0.759, 7.379, 16.436], [5.496, 8.395, 21.911], [5.497, 5.676, 21.727], [1.999, 6.93, 23.308], [1.998, 5.677, 21.727], [9.062, 9.255, 18.208], [8.82, 5.643, 19.479], [5.494, 1.675, 23.3], [7.32, 9.757, 20.079], [3.744, 0.382, 23.665], [1.978, 2.2, 18.067], [7.245, 9.513, 22.197], [0.246, 4.268, 22.214], [1.993, 3.15, 21.918], [3.86, 8.637, 18.348], [7.242, 2.822, 23.734], [8.992, 1.675, 23.302], [8.995, 3.153, 21.921], [7.322, 1.703, 19.323], [7.061, 2.945, 17.789], [0.144, 1.721, 19.845], [7.245, 8.077, 23.73], [1.989, 0.427, 21.713], [9.0, 5.681, 21.733], [8.992, 0.428, 21.714], [1.998, 8.397, 21.91], [0.646, 7.149, 12.323], [0.243, 2.822, 23.736], [5.494, 0.424, 21.712], [5.228, 7.229, 18.465], [3.745, 4.265, 22.207], [1.962, 0.804, 19.59], [0.234, 4.488, 19.998], [5.628, 5.614, 19.651], [3.747, 8.079, 23.729], [1.802, 5.764, 19.63], [5.646, 0.073, 16.185], [3.634, 3.345, 17.927], [5.585, 4.334, 18.01], [8.707, 4.015, 18.195], [5.496, 6.929, 23.309], [7.266, 6.961, 19.962], [3.729, 4.775, 19.994], [5.624, 9.834, 18.23], [7.242, 0.38, 23.669], [3.749, 5.634, 23.682], [8.786, 7.549, 13.954], [0.411, 9.737, 19.94], [2.305, 7.593, 18.931], [3.746, 9.513, 22.193], [7.179, 4.422, 20.127], [3.781, 1.91, 19.763], [7.246, 5.634, 23.687], [3.919, 9.074, 16.36], [8.996, 8.4, 21.919], [10.478, 6.87, 19.327], [9.119, 0.385, 19.516], [5.496, 3.149, 21.915], [0.254, 5.634, 23.69], [1.992, 1.675, 23.301], [2.297, 4.983, 17.879], [5.456, 0.798, 19.635], [7.211, 8.366, 18.476], [8.228, 6.694, 17.702], [0.247, 9.515, 22.195], [0.241, 0.38, 23.67], [8.998, 6.932, 23.315], [0.434, 8.363, 18.09], [7.245, 4.267, 22.212], [2.041, 10.001, 17.714], [3.743, 2.823, 23.73], [0.25, 8.078, 23.729], [6.853, 8.745, 16.263], [7.739, 6.852, 15.673], [3.303, 3.698, 15.944], [3.729, 9.831, 19.994], [5.754, 0.091, 14.251], [5.228, 1.809, 17.658], [0.166, 4.214, 16.418], [1.832, 5.558, 15.758], [4.012, 2.522, 14.433], [7.561, 9.41, 13.758], [4.454, 9.704, 12.449], [0.32, 8.855, 13.681], [5.352, 8.041, 13.526], [7.353, 1.394, 16.343], [9.322, 5.956, 12.371], [10.391, 4.834, 14.024], [7.702, 4.67, 12.871], [0.112, 3.111, 18.205], [9.099, 10.226, 15.147], [9.576, 1.27, 17.489]]}, "structure_after_r2SCAN": {"cell_angstrom": [10.5, 10.5, 29.0], "elements": "Si O O Si O O O O O O O O O O Si O O O O Si O Si O Si O O O Si O O Si O Si Si O O O O O Si O O Si Si Si Si Si O O O O O O Si Si O O O Si Si Si Si O O O O O O Si Si O O O O O Hf O O Hf Hf O O O Hf Hf O Hf O Hf O O Hf O O O O O O O O O O Hf Hf O Hf O Hf Hf Hf O O Hf O O O O O O O O Hf O O O O O O Hf O O Hf O Hf Hf O Hf O Hf Hf Hf O O O O Yb O O O O O Yb In Yb Yb Yb O O Yb O O In O O", "tags": "01100000110010110111111101010010011001101110101111100110110000110000011012222112121222122211122222122121112111112111221112112121122211112221212211111111111111111111", "positions_angstrom": [[5.218, 5.362, 8.029], [2.596, 8.76, 12.087], [10.162, 2.082, 8.803], [4.324, 3.213, 6.14], [1.137, 1.319, 5.956], [6.629, 0.207, 6.159], [0.399, 10.289, 8.11], [4.559, 6.758, 7.47], [3.746, 3.637, 10.872], [1.68, 10.038, 14.74], [2.836, 3.386, 5.498], [2.194, 7.564, 6.686], [0.986, 8.3, 9.959], [7.838, 1.337, 8.276], [0.952, 2.928, 9.196], [9.1, 6.158, 10.168], [4.456, 1.588, 6.269], [9.058, 9.389, 9.744], [7.143, 9.892, 11.658], [9.122, 0.987, 15.669], [8.336, 3.73, 9.475], [4.349, 9.906, 9.438], [3.776, 0.726, 10.301], [4.061, 5.267, 10.846], [0.028, 6.51, 5.538], [3.798, 0.963, 15.594], [10.154, 7.907, 7.691], [1.843, 7.622, 11.188], [5.563, 3.87, 5.264], [4.366, 4.037, 7.563], [2.782, 10.206, 15.82], [4.326, 9.26, 6.318], [7.028, 4.199, 5.966], [9.411, 4.961, 9.177], [2.798, 6.322, 10.74], [3.38, 8.829, 8.682], [7.637, 2.713, 6.174], [5.047, 9.005, 10.525], [3.429, 1.602, 12.55], [1.472, 2.885, 6.235], [4.769, 5.538, 12.288], [3.513, 6.414, 14.44], [8.594, 10.237, 11.054], [0.607, 7.782, 6.368], [4.88, 6.485, 13.612], [0.201, 0.11, 6.489], [9.79, 3.84, 14.868], [6.075, 3.002, 14.215], [9.635, 2.226, 14.729], [8.174, 4.338, 15.212], [9.559, 9.811, 12.312], [1.792, 2.91, 7.826], [9.182, 0.542, 6.177], [6.962, 4.288, 13.953], [8.665, 2.147, 9.371], [9.522, 5.233, 7.587], [6.108, 5.653, 14.486], [1.685, 2.223, 10.455], [10.381, 8.952, 8.923], [7.81, 1.194, 6.674], [5.103, 0.162, 6.71], [3.623, 8.076, 7.257], [0.41, 4.392, 9.652], [8.613, 1.346, 10.772], [5.194, 0.178, 8.318], [0.514, 9.245, 5.654], [6.644, 5.122, 7.261], [0.252, 3.848, 5.762], [9.777, 5.136, 6.0], [3.195, 2.091, 10.996], [5.134, 5.449, 9.643], [8.309, 4.967, 5.278], [0.845, 7.446, 16.034], [5.649, 8.343, 21.508], [5.65, 5.624, 21.324], [2.152, 6.878, 22.906], [2.151, 5.625, 21.324], [9.19, 9.201, 17.882], [8.962, 5.604, 19.101], [5.647, 1.623, 22.897], [7.454, 9.721, 19.709], [3.897, 0.33, 23.262], [2.157, 2.199, 17.759], [7.398, 9.461, 21.794], [0.399, 4.216, 21.812], [2.146, 3.098, 21.515], [3.991, 8.611, 17.973], [7.396, 2.77, 23.331], [9.146, 1.623, 22.9], [9.149, 3.101, 21.519], [7.49, 1.658, 18.945], [7.211, 2.933, 17.419], [0.303, 1.656, 19.511], [7.398, 8.025, 23.328], [2.142, 0.374, 21.311], [9.153, 5.629, 21.33], [9.146, 0.376, 21.311], [2.151, 8.345, 21.508], [0.737, 7.107, 12.303], [0.397, 2.77, 23.333], [5.647, 0.372, 21.31], [5.353, 7.217, 18.14], [3.899, 4.213, 21.804], [2.13, 0.769, 19.235], [0.389, 4.461, 19.642], [5.779, 5.584, 19.256], [3.9, 8.026, 23.326], [1.928, 5.763, 19.251], [5.765, 0.098, 15.916], [3.774, 3.368, 17.602], [5.746, 4.336, 17.628], [8.853, 3.958, 17.878], [5.65, 6.877, 22.907], [7.409, 6.914, 19.603], [3.879, 4.727, 19.591], [5.741, 9.812, 17.898], [7.396, 0.328, 23.267], [3.902, 5.582, 23.279], [8.848, 7.457, 13.77], [0.549, 9.679, 19.581], [2.434, 7.574, 18.545], [3.9, 9.461, 21.79], [7.314, 4.379, 19.749], [3.935, 1.856, 19.438], [7.4, 5.582, 23.284], [4.018, 9.097, 16.016], [9.15, 8.348, 21.516], [10.619, 6.816, 18.915], [9.263, 0.351, 19.146], [5.649, 3.097, 21.512], [0.407, 5.582, 23.287], [2.146, 1.623, 22.898], [2.385, 4.973, 17.533], [5.622, 0.784, 19.27], [7.335, 8.335, 18.125], [8.359, 6.638, 17.381], [0.401, 9.463, 21.792], [0.394, 0.328, 23.267], [9.152, 6.88, 22.912], [0.563, 8.354, 17.744], [7.399, 4.215, 21.809], [2.175, 10.002, 17.414], [3.897, 2.771, 23.328], [0.404, 8.026, 23.326], [6.956, 8.682, 15.991], [7.768, 6.753, 15.399], [3.402, 3.754, 15.653], [3.867, 9.776, 19.633], [5.852, 0.03, 14.022], [5.395, 1.829, 17.359], [0.288, 4.133, 16.114], [1.878, 5.544, 15.421], [4.091, 2.56, 14.172], [7.617, 9.295, 13.549], [4.542, 9.663, 12.342], [0.349, 8.82, 13.634], [5.554, 7.93, 13.348], [7.52, 1.313, 16.059], [9.413, 5.94, 12.2], [10.506, 4.739, 13.753], [7.785, 4.63, 12.666], [0.267, 3.059, 17.891], [9.243, 10.085, 14.939], [9.765, 1.189, 17.181]]}, "run_times": ["melt and quench of 2 cells with the learned potential PET-MAD, 64 runs (164 atoms): 4,088 to 6,541 s each on 4 vCPUs (AMD EPYC).", "r²SCAN relaxation in VASP, 127 runs (164 atoms): 902 to 9,894 s each on 16 vCPUs (AMD EPYC, Intel Xeon).", "HSE06 single point in VASP, 4 runs (164 atoms): 1,234 to 2,274 s each on 16 vCPUs (AMD EPYC).", "r²SCAN relaxation in VASP, with no result as it passed its time limit: 24,004 s on 16 vCPUs (AMD EPYC)."]}